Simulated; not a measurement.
{"formula": "CaSc2S4", "space_group": "Pnma", "property": "point defect", "of": {"defect": "Co on Sc's site", "site": ["Sc", "4c", 0.0857, 0.25, 0.9033]}, "method": {"name": "r²SCAN supercell at one k-point, searched from several starting structures in PBEsol, corrected for its size, and set against HSE06's band edges", "program": "VASP 6.6.1, with our DFT code for the band edges and the permittivity, and pydefect 0.10.1 for the correction", "known_error": "Twenty-nine levels of Ti to Cu, nearly all in tetrahedral semiconductors, were 0.2 eV from measured ones on average, but both in gaps of over 3.5 eV were 0.8 too high; formation energies were 0.5 eV off for Schottky and Frenkel pairs, nearly all in halides, and a like calculation of neutral oxygen vacancies was 0.8 eV off."}, "notes": ["The remaining notes are on the crystal's structure and ground state.", "The gap in r²SCAN is typically 20 to 30% too narrow, by our tests."], "caution": "Some of these results are doubtful; see the notes after them.", "values": {"host_band_gap_eV": 2.27, "stable_charges": [1, 0, -1, -2], "transition_levels": [{"charges": "+1/0", "above_valence_band_eV": 0.18, "below_conduction_band_eV": 2.08}, {"charges": "0/-1", "above_valence_band_eV": 1.05, "below_conduction_band_eV": 1.21}, {"charges": "-1/-2", "above_valence_band_eV": 2.13, "below_conduction_band_eV": 0.13}], "formation_energy_with_fermi_level_at_valence_band_top_eV": {"+2": 1.67, "+1": 1.01, "0": 1.2, "-1": 2.25, "-2": 4.39}, "formation_energy_with_fermi_level_in_mid_gap_eV": 1.12, "growth_for_these_energies": {"favours_the_defect": "most", "chemical_potentials_from_elements_at_0_K_eV": {"Co": -1.02, "Sc": -5.24}, "in_equilibrium_with": ["solid CaS from the Materials Project", "solid CoS₂ from the Materials Project", "solid Co₃S₄ from the Materials Project"]}, "unpaired_electrons": {"+1": 1, "0": 0, "-1": 3, "-2": 2}, "capture_of_a_carrier": {"charge_before": 1, "captures": "electron", "zero_phonon_line_eV": 2.08, "relaxation_energy_eV": 0.33, "mean_phonon_energy_meV": 36, "huang_rhys_factor": 9.2, "classical_barrier_to_nonradiative_capture_eV": 2.33, "emission_peak_if_radiative_eV": 1.75, "emission_width_at_300_K_eV": 0.33}}, "structure": {"cell": {"a": 11.541, "b": 3.735, "c": 13.491}, "sites": [["Ca", "4c", 0.2399, 0.25, 0.1668], ["Sc", "4c", 0.0574, 0.25, 0.3879], ["Sc", "4c", 0.0857, 0.25, 0.9033], ["S", "4c", 0.0916, 0.25, 0.5748], ["S", "4c", 0.298, 0.25, 0.831], ["S", "4c", 0.3747, 0.25, 0.533], ["S", "4c", 0.4668, 0.25, 0.285]], "relaxed_in": "r²SCAN", "starting_structure": "a measured one from the Crystallography Open Database"}, "ground_state": {"method": "r²SCAN", "program": "our DFT code", "energy_above_hull_meV_per_atom": 0, "magnetic_order": "none"}, "notes_on_the_results": {"notes": ["Charges from +2 to −2 were calculated, in a supercell of 84 atoms whose images lie 11.2 Å apart. There, at one mean-value k-point, away from Γ, VASP relaxed 28 defect structures with PBEsol, and then, with r²SCAN, the best at each charge that the defect held. A relaxation stops, often at its first step in the second functional, once it is predicted to gain under 4 meV more in the first or 8 meV in the second, and that gain is counted. One that runs out of steps may have up to 50 meV left. The size correction (after Kumagai and Oba) uses a static permittivity of 17.9 to 20.0 by axis. Of two sites it is on the one that is lowest at a charge of 0, by 0.09 eV in PBEsol. Its other charges were started only there, and on another site its levels may differ.", "Aligned by the mean electrostatic potential, HSE06's valence-band top lies 0.33 eV below r²SCAN's, and its conduction-band bottom 0.28 eV above r²SCAN's, whose gap is 1.66 eV with the supercell's settings. Unless it is said below, a deep level stays put while those edges move, so its depth changes by that edge's shift.", "At a charge of 0, it has 6 S at 2.31 to 2.49 Å, where Sc had 6 S at 2.53 to 2.64 Å. At a charge of −1, with three unpaired electrons and 89% of the atoms' spin on one Co, it has 6 S at 2.44 to 2.66 Å, where Sc had 6 S at 2.53 to 2.64 Å. At a charge of +1, with one unpaired electron and 83% of the atoms' spin on one Co, it has 6 S at 2.27 to 2.49 Å, where Sc had 6 S at 2.53 to 2.64 Å. At a charge of −2, with two unpaired electrons and 90% of the atoms' spin on one Co, it has 6 S at 2.42 to 2.77 Å, where Sc had 6 S at 2.53 to 2.64 Å.", "At a charge of +1 the defect can capture an electron from the conduction-band bottom, which frees 2.08 eV. The atoms then move, by 1.4 amu^½ Å in mass-weighted distance, and give 0.33 eV to phonons, so the emission peaks at 1.75 eV. Of that relaxation, 0.15 eV is the correction for the cell's size, mostly for the ions' polarisation beyond it. The motion and its forces are only those within the cell. By the forces that set off that motion, the phonons' mean energy is 36 meV, and so the Huang–Rhys factor is 9.2. That makes the band 0.26 eV wide at half its height in the cold, and 0.33 eV at 300 K. The two states' parabolas cross 2.3 eV up, which is the classical barrier to capture without light. Any error in HSE06's gap passes into these energies. Stiff modes rule the phonons' mean energy, so the Huang–Rhys factor is a lower bound. This isn't the light of a transition within Co's own d or f shells, which wasn't calculated. In our tests in GaN, this method's emission peaks were 0.15 to 0.9 eV too low.", "Where Co has a partly filled d or f shell, its levels are less sure, since r²SCAN misplaces such a shell. That near the conduction-band bottom, and at so high a charge, (−1/−2) may not lie in the gap at all, given the error of the correction for the cell's size.", "With the Fermi level less than 0.07 eV below the conduction-band bottom its energy is below zero, so it would form until it had pushed the Fermi level back.", "At a charge of +2, where it isn't stable, the last carriers may be the band's own, which only so small a cell holds near the defect. The level (+1/0) lies inside r²SCAN's own valence band, and would leave the gap if it moved with that edge to HSE06's. The level (−1/−2) lies inside r²SCAN's own conduction band, and would leave the gap if it moved with that edge to HSE06's. An electron that might trap itself beside it wasn't sought. Only the nearest neighbours are listed, so longer bonds may be left out."]}, "run_times": {"this_property": ["Our DFT code, r²SCAN single point (28 atoms, 20 k-points): 19 s on 4 vCPUs (Intel Xeon 6975P-C).", "Our DFT code, HSE06 single point with band energies (28 atoms, 24 k-points, bands at 2 k-points): 3.5 min on 32 vCPUs (AMD EPYC).", "Our DFT code, r²SCAN single point with band energies (28 atoms, 48 k-points, bands at 4 k-points): 11 s on 16 vCPUs (AMD EPYC).", "Our DFT code, r²SCAN DFPT Γ-point phonons, permittivity and Born charges with their ground state (28 atoms, 24 k-points, further k-points of its own for the field's response): 3.0 min on 16 vCPUs (AMD EPYC).", "pydefect, finite-size charge corrections, 38 runs: 2 to 8 s each on 4 vCPUs, summing to 1.9 min.", "Its runs, timed or not, include those on the perfect crystal, and any on an element, but not those behind its hull of competing phases."]}}